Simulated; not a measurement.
{"formula": "MgAl2H8", "space_group": "P-3m1", "property": "refractive index and optical absorption", "method": {"name": "r²SCAN+rVV10 by independent particles, moved to HSE06's gap, without excitons, local fields, phonons or spin–orbit coupling", "program": "dft", "known_error": "In our tests on 54 crystals with direct gaps over 1.2 eV, it missed the refractive index measured below the gap by 3% on average, while Abbe numbers were about a quarter too high, and absorption near the edge was often only half the measured."}, "notes": ["Local fields would lower the index and the absorption most for light polarised perpendicular to its layers. In our tests on four layered semiconductors, that index less the one within the layers was 0.2 to 0.6 too high, so a large birefringence may be half the real one, and a small one many times too small or of the wrong sign.", "Coordinates of k are in the reciprocal axes of the conventional cell.", "The remaining notes are on the crystal's structure and ground state.", "The gap in r²SCAN+rVV10 is typically 20 to 30% too narrow, by our tests."], "structure": {"cell": {"a": 5.203, "c": 5.719}, "sites": [["Mg", "1a", 0, 0, 0], ["Al", "2d", "1/3", "2/3", 0.3024], ["H", "2d", "1/3", "2/3", 0.582], ["H", "6i", 0.1675, 0.8325, 0.1959]], "relaxed_in": "r²SCAN+rVV10", "starting_structure": "a calculated one from the Materials Project"}, "values": {"refractive_index_at_long_wavelengths": 1.68, "electronic_permittivity": 2.81, "refractive_index_at_589_nm": 1.71, "refractive_index_at_589_nm_by_polarisation": {"across c": 1.72, "along c": 1.7}, "birefringence_at_long_wavelengths": 0.019, "birefringence_at_589_nm": 0.021, "abbe_number": 28, "onset_of_direct_absorption_at_1_per_μm_eV": 6.19, "onset_above_band_gap_eV": 0.44, "onset_of_direct_absorption_at_10_per_μm_eV": 6.49, "direct_absorption_at_589_nm_per_μm": 0, "efficiency_of_an_ideal_solar_cell_0.5_μm_thick_by_direct_absorption_percent": 0.0}, "ground_state": {"method": "r²SCAN+rVV10", "program": "dft", "energy_above_hull_meV_per_atom": 56, "magnetic_order": "none"}, "notes_on_the_results": {"notes": ["Every transition is moved up by 0.63 eV, which makes the least direct gap 6.17 eV, as in HSE06. The band gap in HSE06 is 5.75 eV, and without phonons nothing is absorbed between the two.", "The transition across r²SCAN+rVV10's least direct gap, at a point near k = (0, 0, 0.29), is weak: its Kane energy 2|p|²/m is 0.75 eV, as a mean over polarisations (0.00 across c and 2.2 along c). The first transition at that point whose mean Kane energy is 1 eV or more lies 0.82 eV higher.", "Some polarisation reaches 1 per μm at 6.17 eV, and at 6.26 eV all of them do, a spread of 0.09 eV. By axis, it is first reached at 6.26 eV across c and 6.17 eV along c.", "Up to 13 eV, the mean ε₂, smoothed, has a peak of 8.1 at 7.5 eV.", "The onsets share the error of HSE06's gap. In our tests on crystals other than halides to which it gave 4 to 6 eV, HSE06 missed 14 measured band gaps by 0.4 eV on average, nearly always too narrow, and 28 edges of absorption by as much, either way."]}, "run_times": {"this_property": ["HSE06 single point with band energies (11 atoms, 48 k-points, bands at 5 k-points): 6 s on 16 vCPUs (AMD EPYC).", "r²SCAN+rVV10 single point with independent-particle optics, 2 runs (11 atoms, 135 k-points): 8 s (1 k-point for the optics, 22 empty bands) and 27 s (33 empty bands) on 4 vCPUs (AMD EPYC).", "Together these used 3.9 vCPU-minutes."]}}